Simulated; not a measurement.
{"fragment": "Al(CH3)3", "formula": "AlC3H9", "covered_by": "dmap*, 4 in the cell, or 2.2 a nm²", "abbreviations": {"dmap": "1-dimethylamino-2-propoxide, C5H12NO"}, "face": "θ-CuAl₂(001)", "about": "Part of a network of reactions for the thermal atomic layer deposition of CuAl2 on itself. The slab was cut from the crystal at rev-vdW-DF2's lattice (a = 6.044, c = 4.870 Å), and is 7.1 Å thick, with its lowest 55% of atoms held and Al outermost. In rev-vdW-DF2 it had the lowest surface energy of 29 endings of 9 low-index faces that aren't polar, each in its smallest cell, at chemical potentials midway between those of the film's equilibria with its two neighbouring solids. In rev-vdW-DF2's tests of this slab with Cl, CO and an adatom, a finer k-mesh than the energies' moved an energy of adsorption by up to 0.07 eV (5.8%), a wider cell (where the site was the same) by 0.02 eV (1.8%), and more held layers by 0.10 eV (8.0%), where the percentages are of those energies' mean size. The film is taken to be this form of the crystal, though it may grow in another, or be amorphous.", "method": "Plane-wave PAW DFT in our DFT code. rev-vdW-DF2 made the structures and vibrations, from starts that learned potentials proposed, and r²SCAN+rVV10, optB88-vdW and RPBE are single points on those structures. optB88-vdW is close kin to rev-vdW-DF2, so their agreement shows little. RPBE has no dispersion, so it binds large fragments too weakly, to the slab and to each other. A star marks what is adsorbed. Energies are electronic, with no zero-point energy unless they say so. PET-MAD ran with D3 dispersion. The slab is Al80Cu30, with its lowest 60 atoms held, in a cell of 1.83 nm² by 27.5 Å, with a dipole correction. Its k-mesh is 2×2 shifted for structures and 3×3 for energies, which are extrapolated from a Gaussian smearing of 0.2 eV. Each energy had a search for lower electronic states. rev-vdW-DF2's also tested for a magnet, and the other methods have spin only where it found one. In a bond or a structure the slab's atoms are marked (s) and the layer's (l), and z is from the slab's highest atom under the layer alone. Atoms count as bonded within 1.22 times the sum of their covalent radii plus 0.1 Å, and hollows of different stacking aren't told apart. Wavenumbers are with the slab held still, so by the reduced mass the stretch of a bond to one of its atoms is too low, by up to about half where that atom is much the lighter. The layer is held still too, so the stretch of a heavy atom's bond to one of its light atoms can be several times too low. The layer's copies are spectators, and whatever the equation names is added to them. Every structure has that same count, which stay whole on the slab but are arranged anew, and its energy is taken against the layer alone, as its own search arranged it, which needn't be the lowest way. What is added can squeeze the spectators into the rest of a small cell, which can cost more than on a wide face at this coverage. Only a metal atom that is added, bare or in a complex, may bond to spectators, and not if one of its ligands is their like. Any other bond to one counts as another species, and so as another step. Whether such a layer would form, or last at a process's temperature, isn't tested here.", "the_layer_alone_in_rev-vdW-DF2": {"copies_by_their_bonds": {"N to 1 Al; O to 2 Al": 2, "O to 2 Al": 1, "N to 1 Al; O to 1 Al": 1}, "it_rebuilds_the_face": "It moves atoms of the slab by up to about 0.8 Å."}, "known_errors": ["Against 9 binding energies of H, O and small molecules on Ru, Rh and Ir, derived from measurements, the mean absolute error was 0.33 eV (29% of the mean size) in rev-vdW-DF2, 0.49 (43%) in r²SCAN+rVV10, 0.33 (29%) in optB88-vdW and 0.29 (25%) in RPBE. In rev-vdW-DF2, all of them were too strong. RPBE's error is mostly that of NH₃ and two alkanes, which it binds too weakly or not at all. In rev-vdW-DF2, 7 differences between them of over 0.2 eV (0.61 on average) were 25% off, and 100% had the right sign. So rev-vdW-DF2 missed our pass mark (0.2 eV and 25%, with differences under 50% off and 85% right in sign). Trends between faces are barely tested. No measured case had a halogen, a precursor or a large ligand, or was on Mo or a compound.", "In all 26 whole reactions that were checked against tabulated enthalpies (of metal halides, carbonyls and RuO₄), all four methods put the way from the gaseous precursor to the film too far uphill, by a mean 1.6 to 1.9 eV a molecule (47% to 57% of the mean size). Their spread doesn't show this error, and how it's shared among the steps is unknown.", "That check is of clean faces. Among spectators only two values were checked, water's binding among O on Ru and CO's barrier to burning among O on Rh (with 0.44 of a layer, against the measured 0.5), and the mean absolute error was 0.18 eV (20% of the mean size) in rev-vdW-DF2, 0.33 (37%) in r²SCAN+rVV10, 0.18 (21%) in optB88-vdW and 0.27 (30%) in RPBE. These are too few for a pass.", "A lower arrangement may exist. A fragment that is no step's reactant has seldom had such a start.", "Of 161 random states and tops on covered faces, a search twice as long from another seed found one lower by over 0.1 eV for 29 (18%), by 1.12 eV at most, and only a higher one for 25. It found one for 1 of the 2 that had none.", "In 14 random cases with no spin in the narrower cells, VASP's r²SCAN+rVV10 gave the saddles' heights over their two ends within 0.008 eV of this program's on average (1.0% of their mean size), and 0.04 eV at worst."], "search": "The learned potential PET-MAD relaxed 56 starts, and then 32 changes to the lowest. The starts brought the free molecule down onto the layer or into a hole in it, or took its poses from the clean face, so a lower form may lie behind a barrier. Some were set aside, as it broke up (1 start). Another learned potential relaxed the lowest again. DFT relaxed 4 of the proposed structures.", "reaction": "Al(CH3)3(g) → Al(CH3)3*", "its_energy_eV": {"covered": {"rev-vdW-DF2": -1.13, "r²SCAN+rVV10": -1.28, "optB88-vdW": -1.28, "RPBE": -0.21, "range": "1.07 eV, 110% of their mean size (0.15 eV without RPBE)", "signs": "agree"}, "clean": {"rev-vdW-DF2": -0.98, "r²SCAN+rVV10": -1.14, "optB88-vdW": -1.03, "RPBE": -0.21}}, "rise_from_the_clean_face_eV": {"rev-vdW-DF2": -0.14, "r²SCAN+rVV10": -0.15, "optB88-vdW": -0.25, "RPBE": 0.0, "range": "0.25 eV, 185% of their mean size (0.11 eV without RPBE)", "signs": "too near zero to tell"}, "entrance": "PET-MAD pressed the molecule through the layer onto the slab and lifted it off in several ways, and DFT relaxed only the highest point of the lowest one or two, with the height of its centre held and springs that keep its bonds from stretching far, which can raise it. A point whose layer then moved by over 0.8 Å is passed over, so the easiest way in may be lower. It lay 8.2 Å from the slab, and at -0.03 eV against the free molecule in rev-vdW-DF2. So no clear barrier over the gas was seen, but the potential may hide one further in. The layer moved by up to 0.5 Å in that relaxation, so a point further in may lie higher.", "in_rev-vdW-DF2": {"bonded": "it lies clear of the slab; Al to a spectator's N", "bonded_on_the_clean_face": "Al to 2 Al; C to 1 Al", "bonds_to_the_slab_Å": "none, and the nearest contact is 5.89 Å", "own_bonds_Å": {"Al1–C2": 2.0, "Al1–C6": 2.0, "Al1–C10": 1.99}, "bader_charge_e": -0.01, "bader_charges_e": {"Al1": 2.31, "C2": -0.67, "C6": -0.67, "C10": -0.67}, "work_function_eV": {"the_layer_alone": 2.15, "with_it": 2.89}, "wavenumbers_cm-1": "48 65 77 116 140 152 159 172 183 207 214 247 511 554 561 567 617 624 692 705 712 1175 1182 1187 1403 1405 1410 1415 1417 1423 2904 2906 2914 2964 2967 2970 2978 2984 2988", "to_the_nearest_spectators_Å": ["Al1–N(l) 2.14", "H13–H(l) 2.28", "H5–H(l) 2.45"], "structure_Å": "Al1 0.00 0.00 5.70; C2 0.14 1.96 6.04; H3 -0.05 2.11 7.11; H4 1.13 2.40 5.84; H5 -0.60 2.59 5.51; C6 -1.45 -0.78 6.82; H7 -2.46 -0.38 6.61; H8 -1.24 -0.51 7.87; H9 -1.52 -1.88 6.80; C10 1.70 -1.04 5.68; H11 2.00 -1.24 6.73; H12 1.63 -2.02 5.19; H13 2.53 -0.49 5.22; N(l) -0.75 -0.32 3.73; H(l) 3.67 -1.49 3.51; H(l) -1.13 4.03 3.61"}, "notes": ["Some of the clean face's values are from a cell of another width.", "Al(CH3)3* is bound differently on the clean face (Al to 2 Al; C to 1 Al), so the two faces' values are of unlike states."], "notes_on_the_results": {"doubts": ["Al(CH3)3*, with the layer, moves an atom of the slab by about 0.85 Å, so it doesn't simply lie on the face as that was cut."]}, "run_times": ["a search for a fragment's layers with the learned potential PET-MAD (300 atoms): 11,188 s on 16 vCPUs (AMD EPYC).", "anneals by molecular dynamics, and relaxations with a learned potential, and not DFT (186 atoms): 157 s on one shared H100.", "relaxations with a learned potential, and not DFT, 2 runs (186 to 199 atoms): 2 to 3 s each on one shared H100.", "rev-vdW-DF2 relaxation of a slab in our DFT code, 8 runs (186 to 199 atoms): 207 to 826 s each on 16 vCPUs (AMD EPYC, Intel Xeon).", "rev-vdW-DF2 single point on a slab in our DFT code, with a search for lower electronic states, 4 runs (186 to 199 atoms): 49 to 334 s each on 16 vCPUs (AMD EPYC, Intel Xeon).", "a search for a fragment's poses with the learned potential PET-MAD (123 atoms): 1,104 s on 16 vCPUs (AMD EPYC).", "a search for a fragment's poses among spectators with the learned potential PET-MAD (199 atoms): 2,747 s on 16 vCPUs (AMD EPYC).", "r²SCAN+rVV10 single point on a slab in our DFT code, with a search for lower electronic states, 4 runs (186 to 199 atoms): 252 to 703 s each on 16 vCPUs (AMD EPYC, Intel Xeon).", "optB88-vdW single point on a slab in our DFT code, with a search for lower electronic states, 4 runs (186 to 199 atoms): 106 to 190 s each on 16 vCPUs (AMD EPYC, Intel Xeon).", "RPBE single point on a slab in our DFT code, with a search for lower electronic states, 4 runs (186 to 199 atoms): 84 to 243 s each on 16 vCPUs (AMD EPYC, Intel Xeon).", "rev-vdW-DF2 force constants of an adsorbate by finite differences in our DFT code, 3 runs (199 atoms): 834 to 1,282 s each on 16 vCPUs (AMD EPYC, Intel Xeon).", "rev-vdW-DF2 relaxation with a molecule's height held in our DFT code, with the learned potential PET-MAD choosing the steps (199 atoms): 145 s on 16 vCPUs (AMD EPYC).", "a run of our DFT code that needed more memory, 2 runs (186 to 199 atoms): 239 to 304 s each on 16 vCPUs (AMD EPYC, Intel Xeon).", "rev-vdW-DF2 single point on a slab in our DFT code, with a search for lower electronic states, 2 runs (186 to 199 atoms): 187 to 595 s each on 32 vCPUs (AMD EPYC, Intel Xeon)."]}